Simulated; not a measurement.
{"series": "Wet etching by H₂O₂, keeping its O–O bond, with 3 further water molecules: Zn(OH)(H₂O)₂ bound to a metal through O", "what_changes": "the group that leaves", "about": "These values are gathered from the members' own records, and the series may have further members that aren't given here. A pair of members is compared in the methods that have both. The methods disagree on it if two put it in opposite orders, each by more than any stated margin, and it's otherwise too close to tell if one is within that margin. Signs are counted likewise. A percentage is null where the mean size is within the margin. Agreement between methods doesn't show that they're right.", "quantities": [{"quantity": "the free-energy barrier at 25 °C, in kJ/mol, as the largest rise from the separate reactants, their complex or an intermediate", "methods_and_checks": ["Each cluster is a free molecule, whose name gives the bond that breaks after a dash, or as atoms 1 and 2 of its SMILES, and one step's rate isn't a film's etch rate. The functionals' values are def2-TZVPD single points by PySCF 2.15.1, in SMD water unless another continuum is named, on B3LYP-D4's structures, which a learned potential proposed, and with B3LYP-D4's vibrations. Any CCSD(T) is Psi4 1.11's DLPNO, with MP2's correction to the basis limit and ωB97M-V's solvation. The separate reactants are the cluster alone, and the etchant with its waters, each at 1 mol/L but for water, which is pure. Every method's barrier is along the path whose top is the lowest found by ωB97M-V, though it may start from a minimum beside that path, and every method's highest free energy is on that same path, which needn't be the lowest by the other methods. These calculations missed their check against measurements. ωB97M-V's barriers are 13 kJ/mol (17%) off on average for molecules in water, and order 49 of 53 clearly different pairs rightly, but its differences are about as far off as the measured ones are large. Against films' etch rates it's 27 kJ/mol (30%) off for Si, Ge and their compounds, and 44 (54%) too low for metals' oxides. It orders only 24 of 35 clear pairs of films rightly, and wrongly makes nitride faster than silica in dilute HF, and Ge slower than Si in H₂O₂.", "A metal starts with at most four neighbours here, fewer than it has in many solids, and so may react far more easily than its film. Its levels include its uptake of water, which is taken to be fast, so they aren't like for like with a nonmetal's. It can take up only the case's own few waters, which it shares with any second metal, so it may still have too few."], "members": [{"member": "Zn(OH)(H₂O)₂–OIn(OH)₂(H₂O)", "note": "Binding first. The cluster's form has OH(In) and OH(In)(Zn) in place of the named form's O(In)(Zn) and OH₂(In), since none was found that is clearly lower by ωB97M-V.", "ωB97M-V": 33.6, "PBE0-D3(BJ)": 31.6, "r²SCAN-D4": 31.2, "LC-ωPBE-D3(BJ)": 33.8, "ωB97M-V in C-PCM": 32.5}, {"member": "Zn(OH)(H₂O)₂–OGa(OH)₂(H₂O)", "note": "Binding first. The cluster's form has OH(Ga) and OH(Ga)(Zn) in place of the named form's O(Ga)(Zn) and OH₂(Ga), since none was found that is clearly lower by ωB97M-V.", "ωB97M-V": 26.4, "r²SCAN-D4": 20.3, "ωB97M-V in C-PCM": 35.4}, {"member": "Zn(OH)(H₂O)₂–OZn(OH)(H₂O)₂", "note": "Binding first. The cluster's form has OH(Zn) and OH(Zn)(Zn) in place of the named form's O(Zn)(Zn) and OH₂(Zn), since none was found that is clearly lower by ωB97M-V.", "ωB97M-V": 31.0, "PBE0-D3(BJ)": 35.6, "r²SCAN-D4": 26.9, "LC-ωPBE-D3(BJ)": 32.8, "ωB97M-V in C-PCM": 31.4}, {"member": "Zn(OH)(H₂O)₂–OSn(OH)₃", "note": "Binding first.", "ωB97M-V": 35.7, "PBE0-D3(BJ)": 43.8, "r²SCAN-D4": 36.3, "LC-ωPBE-D3(BJ)": 41.7, "ωB97M-V in C-PCM": 39.6}]}, {"quantity": "the path's highest free energy above the separate reactants at 25 °C, in kJ/mol", "methods_and_checks": ["Each cluster is a free molecule, whose name gives the bond that breaks after a dash, or as atoms 1 and 2 of its SMILES, and one step's rate isn't a film's etch rate. The functionals' values are def2-TZVPD single points by PySCF 2.15.1, in SMD water unless another continuum is named, on B3LYP-D4's structures, which a learned potential proposed, and with B3LYP-D4's vibrations. Any CCSD(T) is Psi4 1.11's DLPNO, with MP2's correction to the basis limit and ωB97M-V's solvation. The separate reactants are the cluster alone, and the etchant with its waters, each at 1 mol/L but for water, which is pure. Every method's barrier is along the path whose top is the lowest found by ωB97M-V, though it may start from a minimum beside that path, and every method's highest free energy is on that same path, which needn't be the lowest by the other methods. These calculations missed their check against measurements. ωB97M-V's barriers are 13 kJ/mol (17%) off on average for molecules in water, and order 49 of 53 clearly different pairs rightly, but its differences are about as far off as the measured ones are large. Against films' etch rates it's 27 kJ/mol (30%) off for Si, Ge and their compounds, and 44 (54%) too low for metals' oxides. It orders only 24 of 35 clear pairs of films rightly, and wrongly makes nitride faster than silica in dilute HF, and Ge slower than Si in H₂O₂.", "A metal starts with at most four neighbours here, fewer than it has in many solids, and so may react far more easily than its film. Its levels include its uptake of water, which is taken to be fast, so they aren't like for like with a nonmetal's. It can take up only the case's own few waters, which it shares with any second metal, so it may still have too few."], "members": [{"member": "Zn(OH)(H₂O)₂–OIn(OH)₂(H₂O)", "ωB97M-V": 18.6, "PBE0-D3(BJ)": 29.7, "r²SCAN-D4": 3.9, "LC-ωPBE-D3(BJ)": 29.4, "ωB97M-V in C-PCM": 6.3}, {"member": "Zn(OH)(H₂O)₂–OGa(OH)₂(H₂O)", "ωB97M-V": 18.1, "PBE0-D3(BJ)": 9.5, "r²SCAN-D4": 1.3, "ωB97M-V in C-PCM": 14.9}, {"member": "Zn(OH)(H₂O)₂–OZn(OH)(H₂O)₂", "ωB97M-V": 21.7, "PBE0-D3(BJ)": 17.9, "r²SCAN-D4": 6.7, "LC-ωPBE-D3(BJ)": 26.1, "ωB97M-V in C-PCM": 11.1}, {"member": "Zn(OH)(H₂O)₂–OSn(OH)₃", "ωB97M-V": -66.3, "PBE0-D3(BJ)": -46.9, "r²SCAN-D4": -78.5, "LC-ωPBE-D3(BJ)": -55.6, "ωB97M-V in C-PCM": -73.3}]}, {"quantity": "the free energy of the whole reaction with the neutral reagent, between separate molecules with no explicit water at 25 °C, in kJ/mol", "methods_and_checks": ["Each cluster is a free molecule, whose name gives the bond that breaks after a dash, or as atoms 1 and 2 of its SMILES, and one step's rate isn't a film's etch rate. The functionals' values are def2-TZVPD single points by PySCF 2.15.1, in SMD water unless another continuum is named, on B3LYP-D4's structures, which a learned potential proposed, and with B3LYP-D4's vibrations. Any CCSD(T) is Psi4 1.11's DLPNO, with MP2's correction to the basis limit and ωB97M-V's solvation. The separate reactants are the cluster alone, and the etchant with its waters, each at 1 mol/L but for water, which is pure.", "Against eight measured equilibria, ωB97M-V's net reactions are 28 kJ/mol (109%) too favourable for the four in which HF replaces a borate's OH, and 6 (47%) off on average for the rest."], "members": [{"member": "Zn(OH)(H₂O)₂–OIn(OH)₂(H₂O)", "note": "The form of [OH][Zn](<-[OH2])(<-[OH2])[O][In]([OH])([OH])<-[OH2] that is used has OH(In) and OH(In)(Zn) in place of the named form's O(In)(Zn) and OH₂(In), since none was found that is clearly lower by ωB97M-V.", "ωB97M-V": 61.5, "PBE0-D3(BJ)": 68.3, "r²SCAN-D4": 65.6, "LC-ωPBE-D3(BJ)": 67.2, "CCSD(T)": 59.7, "ωB97M-V in C-PCM": 79.6}, {"member": "Zn(OH)(H₂O)₂–OGa(OH)₂(H₂O)", "note": "The form of [OH][Zn](<-[OH2])(<-[OH2])[O][Ga]([OH])([OH])<-[OH2] that is used has OH(Ga) and OH(Ga)(Zn) in place of the named form's O(Ga)(Zn) and OH₂(Ga), since none was found that is clearly lower by ωB97M-V.", "ωB97M-V": 67.9, "PBE0-D3(BJ)": 74.4, "r²SCAN-D4": 71.7, "LC-ωPBE-D3(BJ)": 73.0, "CCSD(T)": 65.1, "ωB97M-V in C-PCM": 85.8}, {"member": "Zn(OH)(H₂O)₂–OZn(OH)(H₂O)₂", "note": "The form of [OH][Zn](<-[OH2])(<-[OH2])[O][Zn]([OH])(<-[OH2])<-[OH2] that is used has OH(Zn) and OH(Zn)(Zn) in place of the named form's O(Zn)(Zn) and OH₂(Zn), since none was found that is clearly lower by ωB97M-V.", "ωB97M-V": 54.6, "PBE0-D3(BJ)": 63.8, "r²SCAN-D4": 62.8, "LC-ωPBE-D3(BJ)": 62.0, "CCSD(T)": 48.3, "ωB97M-V in C-PCM": 76.6}, {"member": "Zn(OH)(H₂O)₂–OSn(OH)₃", "ωB97M-V": 2.2, "PBE0-D3(BJ)": 5.8, "r²SCAN-D4": 4.3, "LC-ωPBE-D3(BJ)": 4.1, "CCSD(T)": 4.6, "ωB97M-V in C-PCM": 10.0}], "agreement": {"margin": 4.0, "all methods": {"on_each_member's_sign": {"agree": 3, "disagree": 0, "too_close_to_tell": 1}, "on_each_pair's_order": {"agree": 5, "disagree": 0, "too_close_to_tell": 1}}, "PBE0-D3(BJ) against ωB97M-V": {"on_each_member's_sign": {"agree": 3, "disagree": 0, "too_close_to_tell": 1}, "on_each_pair's_order": {"agree": 6, "disagree": 0}, "mean_difference": 6.52, "mean_absolute_difference_as_percent_of_the_mean_size": 14.0, "mean_absolute_difference_in_changes_between_members_as_percent_of_their_mean_size": 8.4}, "r²SCAN-D4 against ωB97M-V": {"on_each_member's_sign": {"agree": 3, "disagree": 0, "too_close_to_tell": 1}, "on_each_pair's_order": {"agree": 5, "disagree": 0, "too_close_to_tell": 1}, "mean_difference": 4.55, "mean_absolute_difference_as_percent_of_the_mean_size": 9.8, "mean_absolute_difference_in_changes_between_members_as_percent_of_their_mean_size": 9.1}, "LC-ωPBE-D3(BJ) against ωB97M-V": {"on_each_member's_sign": {"agree": 3, "disagree": 0, "too_close_to_tell": 1}, "on_each_pair's_order": {"agree": 6, "disagree": 0}, "mean_difference": 5.02, "mean_absolute_difference_as_percent_of_the_mean_size": 10.8, "mean_absolute_difference_in_changes_between_members_as_percent_of_their_mean_size": 8.4}, "CCSD(T) against ωB97M-V": {"on_each_member's_sign": {"agree": 3, "disagree": 0, "too_close_to_tell": 1}, "on_each_pair's_order": {"agree": 6, "disagree": 0}, "mean_difference": -2.13, "mean_absolute_difference_as_percent_of_the_mean_size": 7.1, "mean_absolute_difference_in_changes_between_members_as_percent_of_their_mean_size": 13.3}, "ωB97M-V in C-PCM against ωB97M-V": {"on_each_member's_sign": {"agree": 3, "disagree": 0, "too_close_to_tell": 1}, "on_each_pair's_order": {"agree": 5, "disagree": 0, "too_close_to_tell": 1}, "mean_difference": 16.4, "mean_absolute_difference_as_percent_of_the_mean_size": 35.3, "mean_absolute_difference_in_changes_between_members_as_percent_of_their_mean_size": 21.0}}}]}